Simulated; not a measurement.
{"formula": "Sn5S2Br6", "space_group": "C2/m", "property": "orbital make-up of the electronic states", "method": {"name": "r²SCAN+rVV10, with Löwdin's projections of the states", "program": "our DFT code", "known_error": "In our tests on 61 crystals, our DFT code and VASP agreed within 0.05 eV on a centre and 1 point on a share nine times in ten, but another choice of orbitals often changes a share by 10 to 60% of itself, and typically moves a centre by 0.1 eV, or by 0.3 for an early metal's d and 0.7 for a metal's p."}, "notes": ["Our DFT code projects the states on free atoms' orbitals, made orthogonal by Löwdin's method, and our own script averages over energy, so counts and shares are approximate.", "A shell's centre is the mean energy of the middle 80% of its filled states, over all its element's atoms, and its marks are the means around their 10% and 90% points. Its count includes its share of the bonds, so a formally empty shell has one too.", "Energies are from the valence-band top, and states are counted down to −17 eV. A shell may have gaps between its marks, so its centre is a mean and needn't be a level. Weight in a distant band can pull a mark far out, and the centre too.", "The shares of the highest filled and the lowest empty state are means over any states that are degenerate with them. Those within 0.3 eV can differ, since a flatter band nearby can outweigh that state.", "The rest of the states lies in shells that aren't named, such as most elements' outer s, or in no orbital, as between the atoms.", "These states are calculated without spin–orbit coupling, which would split Br 4p and Sn 5p.", "The remaining notes are on the crystal's structure and ground state.", "The gap in r²SCAN+rVV10 is typically 20 to 30% too narrow, by our tests."], "values": {"filled_shells": {"Sn 5s": {"electrons_per_atom": 1.9, "centre_eV": -5.25, "lower_mark_eV": -8.1, "upper_mark_eV": -0.6}, "Sn 5p": {"electrons_per_atom": 1.5, "centre_eV": null, "lower_mark_eV": null, "upper_mark_eV": -1.3}, "S 3p": {"electrons_per_atom": 4.6, "centre_eV": -3.01, "lower_mark_eV": null, "upper_mark_eV": -0.8}, "Br 4p": {"electrons_per_atom": 5.4, "centre_eV": -2.52, "lower_mark_eV": -4.5, "upper_mark_eV": -1.1}}, "shares_within_0.3_eV_of_the_valence_band_top_percent": {"Br 4p": 44, "Sn 5s": 29, "S 3p": 18, "Sn 5p": 6, "the rest": 2}, "shares_within_0.3_eV_of_the_conduction_band_bottom_percent": {"Sn 5p": 66, "Sn 5s": 9, "S 3p": 8, "Br 4p": 6, "the rest": 11}, "shares_of_the_highest_filled_state_percent": {"S 3p": 49, "Sn 5s": 31, "Sn 5p": 13, "Br 4p": 5, "the rest": 2}, "shares_of_the_lowest_empty_state_percent": {"Sn 5p": 65, "Sn 5s": 11, "S 3p": 9, "Br 4p": 4, "the rest": 12}}, "structure": {"cell": {"a": 13.469, "b": 4.192, "c": 13.818, "beta": 99.18}, "sites": [["Sn", "2a", 0, 0, 0], ["Sn", "4i", 0.1215, 0, 0.464], ["Sn", "4i", 0.2168, 0, 0.771], ["S", "4i", 0.2825, 0, 0.5994], ["Br", "4i", 0.1222, 0, 0.2001], ["Br", "4i", 0.3664, 0, 0.0577], ["Br", "4i", 0.4165, 0, 0.3442]], "relaxed_in": "r²SCAN+rVV10", "starting_structure": "a calculated one, made by putting other elements into a structure from the Materials Project or the Crystallography Open Database and relaxing it with the learned potential PET-OMat"}, "ground_state": {"method": "r²SCAN+rVV10", "program": "our DFT code", "energy_above_hull_meV_per_atom": 12, "magnetic_order": "none"}, "notes_on_the_results": {"notes": ["Part of Sn 5p lies far down, among the s bands, which pull its lower mark down to −13.5 eV, and can pull its centre too, which comes out at −4.19 eV, so neither is given as a value.", "Part of S 3p lies far down, among the s bands, which pull its lower mark down to −6.8 eV, so that isn't given as a value."]}, "run_times": {"this_property": ["Our DFT code, r²SCAN+rVV10 single point with density of states (13 atoms, 147 k-points, 784-point k-mesh for the density of states): 53 s on 16 vCPUs (Intel Xeon)."]}}